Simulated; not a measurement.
{"formula": "C14H17FN2O2S", "space_group": "P2_1", "property": "refractive index and optical absorption", "method": {"name": "r²SCAN+rVV10 by independent particles, moved to HSE06's gap, without excitons, local fields, phonons or spin–orbit coupling", "program": "dft", "known_error": "In our tests on three crystals of molecules or rare-gas atoms the refractive index was 6 to 9% too high, partly because their relaxed cells are denser than the measured ones."}, "notes": ["Local fields, which are strong in a molecule or a molecular ion, would lower the index most along its bonds, and can halve the birefringence, though they hardly changed a carbonate's.", "The onsets rest on HSE06's gap, which is too narrow in such crystals, and leave out excitons, which lower a real edge and so take back much of that error, or reverse it. In our two tests, that gap lay 0.3 and 0.4 eV above the measured edge of absorption.", "The remaining notes are on the crystal's structure and ground state.", "In a crystal of molecules, the gap in r²SCAN+rVV10 was typically 35 to 45% narrower than by G₀W₀ in our tests."], "structure": {"cell": {"a": 5.817, "b": 10.77, "c": 10.978, "beta": 102.02}, "sites": [["C", "2a", 0.0269, 0, 0.1613], ["C", "2a", 0.0457, 0.4748, 0.9655], ["C", "2a", 0.0711, 0.8524, 0.8493], ["C", "2a", 0.0956, 0.9004, 0.9776], ["C", "2a", 0.1102, 0.6046, 0.4291], ["C", "2a", 0.1368, 0.0954, 0.5461], ["C", "2a", 0.154, 0.3279, 0.2408], ["C", "2a", 0.2036, 0.737, 0.4492], ["C", "2a", 0.2389, 0.9539, 0.2286], ["C", "2a", 0.2768, 0.5115, 0.5051], ["C", "2a", 0.2813, 0.7692, 0.8524], ["C", "2a", 0.305, 0.8493, 0.0463], ["C", "2a", 0.3774, 0.8785, 0.1711], ["C", "2a", 0.3882, 0.1916, 0.9846], ["H", "2a", 0.0829, 0.5553, 0.7913], ["H", "2a", 0.0828, 0.8026, 0.3929], ["H", "2a", 0.1308, 0.1246, 0.4501], ["H", "2a", 0.1683, 0.2456, 0.2988], ["H", "2a", 0.2093, 0.512, 0.0187], ["H", "2a", 0.2013, 0.0002, 0.5578], ["H", "2a", 0.2009, 0.4185, 0.4991], ["H", "2a", 0.2205, 0.7607, 0.5475], ["H", "2a", 0.261, 0.155, 0.6081], ["H", "2a", 0.2306, 0.246, 0.9492], ["H", "2a", 0.2985, 0.9747, 0.3264], ["H", "2a", 0.3138, 0.3591, 0.2138], ["H", "2a", 0.3119, 0.5411, 0.6024], ["H", "2a", 0.3758, 0.7459, 0.4251], ["H", "2a", 0.3634, 0.1363, 0.0639], ["H", "2a", 0.4429, 0.5082, 0.4738], ["H", "2a", 0.423, 0.1319, 0.9102], ["O", "2a", 0.3269, 0.5795, 0.2357], ["O", "2a", 0.3277, 0.71, 0.766], ["N", "2a", 0.0036, 0.923, 0.7316], ["N", "2a", 0.4112, 0.7719, 0.9718], ["S", "2a", 0.0846, 0.5763, 0.26], ["F", "2a", 0.4183, 0.3341, 0.7625]], "relaxed_in": "r²SCAN+rVV10", "starting_structure": "a measured one from the Crystallography Open Database"}, "values": {"refractive_index_at_long_wavelengths": 1.73, "electronic_permittivity": 2.98, "refractive_index_at_589_nm": 1.76, "refractive_index_at_589_nm_by_polarisation": {"along b": 1.69, "at 3° from a": 1.73, "nearly perpendicular to the ab plane": 1.86}, "birefringence_at_long_wavelengths": 0.151, "birefringence_at_589_nm": 0.173, "abbe_number": 26, "onset_of_direct_absorption_at_1_per_μm_eV": 4.32, "onset_above_band_gap_eV": 0.07, "onset_of_direct_absorption_at_10_per_μm_eV": 4.41, "direct_absorption_at_589_nm_per_μm": 0, "efficiency_of_an_ideal_solar_cell_0.5_μm_thick_by_direct_absorption_percent": 0.0}, "ground_state": {"method": "r²SCAN+rVV10", "program": "dft", "energy_above_hull_meV_per_atom": 244, "magnetic_order": "none"}, "notes_on_the_results": {"notes": ["Every transition is moved up by 0.84 eV, which makes the least direct gap 4.32 eV, as in HSE06. The band gap in HSE06 is 4.25 eV, and without phonons nothing is absorbed between the two.", "The transition across r²SCAN+rVV10's least direct gap, at Γ, is weak: its Kane energy 2|p|²/m is 0.26 eV, as a mean over polarisations. The first transition at that point whose mean Kane energy is 1 eV or more lies 1.01 eV higher. But absorption is strong just above that gap, so the transition across the least direct gap doesn't describe the edge.", "The polarisations' onsets lie close together: their spread, from where one reaches 1 per μm to where all do, is 0.06 eV.", "Up to 11 eV, the mean ε₂, smoothed by 0.1 eV, has 5 peaks, of which the lowest in energy and the most prominent are 1.4 at 4.5 eV, 4.3 at 5.3 eV, 2.4 at 6.1 eV and 2.5 at 6.7 eV."]}, "run_times": {"this_property": ["HSE06 single point with band energies (74 atoms, 12 k-points, bands at 7 k-points): 72 s on 32 vCPUs (Intel Xeon).", "r²SCAN+rVV10 single point with independent-particle optics (74 atoms, 36 k-points, 277 bands, k·p interpolation between the k-points): 2.4 min on 16 vCPUs (Intel Xeon).", "r²SCAN+rVV10 single point with independent-particle optics (74 atoms, 36 k-points, 1 k-point for the optics, 101 empty bands): 59 s on 16 vCPUs (Intel Xeon).", "Together these used 93 vCPU-minutes."]}}